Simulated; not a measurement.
{"formula": "ThTa2O7", "space_group": "C2/m", "property": "elastic stiffness", "method": {"name": "r²SCAN, from the stresses under strains of about 1% with the atoms relaxed, at 0 K", "program": "dft", "known_error": "In our tests of r²SCAN on semiconductors and insulators without moments, the bulk modulus was typically 6% from the measured one (167 crystals), and the shear modulus 4%, mostly too high (57)."}, "notes": ["The constants are the independent ones, in Voigt's notation, with x along a and y in the plane of a and b.", "The first three moduli are a polycrystal's, as Hill's means of Reuss's and Voigt's bounds, and they give the sound speeds and the Debye temperature. The hydrostatic bulk modulus is a single crystal's, in the limit of zero pressure. The minimum conductivity is Cahill's estimate of what vibrations alone would carry in the same solid fully disordered, at high temperature, and isn't the crystal's.", "An elastically stable crystal can still have unstable vibrations.", "The values leave out spin–orbit coupling.", "The remaining notes are on the crystal's structure and ground state.", "In a wide-gap oxide of Ti, V, Nb, Ta, Mo or W, the gap in r²SCAN is typically 0 to 15% below the measured edge of absorption, by our tests."], "caution": "Some of these results are doubtful; see the notes after them.", "structure": {"cell": {"a": 15.49, "b": 3.887, "c": 8.354, "beta": 96.01}, "sites": [["Th", "4i", 0.1877, 0, 0.1671], ["Ta", "4i", 0.3918, 0, 0.5198], ["Ta", "4i", 0.4289, 0, 0.1334], ["O", "4i", 0.0855, 0, 0.8891], ["O", "4i", 0.1069, 0, 0.4347], ["O", "4i", 0.3032, 0, 0.6651], ["O", "4i", 0.3051, 0, 0.0027], ["O", "4i", 0.3326, 0, 0.3073], ["O", "4i", 0.4435, 0, 0.8916], ["O", "4i", 0.4875, 0, 0.3587]], "relaxed_in": "r²SCAN", "starting_structure": "a calculated one from the Materials Project"}, "values": {"bulk_modulus_GPa": 188, "shear_modulus_GPa": 57.9, "young_modulus_GPa": 158, "poisson_ratio": 0.36, "elastically_stable": true, "elastic_constants_GPa": {"C11": 218, "C12": 111, "C13": 170, "C22": 465, "C23": 99.9, "C33": 297, "C44": 52.1, "C55": 75.1, "C66": 46.0, "C15": -3.0, "C25": -9.5, "C35": -38.1, "C46": -32.6}, "density_g_per_cm3": 9.37, "hydrostatic_bulk_modulus_GPa": 182, "bulk_modulus_bounds_GPa": [182, 194], "shear_modulus_bounds_GPa": [41.2, 74.6], "universal_anisotropy_index": 4.1, "bulk_over_shear_modulus": 3.24, "young_moduli_along_x_y_z_GPa": [110, 407, 148], "linear_compressibilities_along_x_y_z_per_TPa": [2.85, 1.17, 1.47], "longitudinal_sound_speed_km_per_s": 5.32, "transverse_sound_speed_km_per_s": 2.49, "mean_sound_speed_km_per_s": 2.8, "debye_temperature_K": 359, "minimum_lattice_thermal_conductivity_W_per_m_K": 1.1}, "ground_state": {"method": "r²SCAN", "program": "dft", "energy_above_hull_meV_per_atom": 0, "magnetic_order": "none"}, "notes_on_the_results": {"notes": ["The crystal is so anisotropic that its polycrystal's shear modulus, and what follows from that, is only a rough guide."]}, "run_times": {"this_property": ["r²SCAN relaxation in a fixed cell for the elastic constants, 6 runs (20 atoms, 80 k-points): from 11 s to 23 s (both of those: 6 steps) on 16 vCPUs, summing to 1.8 min.", "r²SCAN relaxation in a fixed cell for the elastic constants, 2 runs (20 atoms, 80 k-points, 6 steps): 4 s each on one H100 GPU.", "r²SCAN relaxation in a fixed cell for the elastic constants (20 atoms, 80 k-points, 4 steps): 38 s on 4 vCPUs (Intel Xeon 6975P-C).", "Together these used 32 vCPU-minutes and 8 s of an H100."]}}